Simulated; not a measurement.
{"formula": "C12H8F6O3", "space_group": "P-1", "property": "orbital make-up of the electronic states", "method": {"name": "r²SCAN+rVV10, with Löwdin's projections of the states", "program": "our DFT code", "known_error": "In our tests on 61 crystals, our DFT code and VASP agreed within 0.05 eV on a centre and 1 point on a share nine times in ten, but another choice of orbitals often changes a share by 10 to 60% of itself, and typically moves a centre by 0.1 eV, or by 0.3 for an early metal's d and 0.7 for a metal's p."}, "notes": ["Our DFT code projects the states on free atoms' orbitals, made orthogonal by Löwdin's method, and our own script averages over energy, so counts and shares are approximate.", "A shell's centre is the mean energy of the middle 80% of its filled states, over all its element's atoms, and its marks are the means around their 10% and 90% points. Its count includes its share of the bonds, so a formally empty shell has one too.", "What a shell has below the lowest energy that is counted, as in the 2s bands of N, O and F, is left out, so its count can be short.", "Energies are from the valence-band top, and states are counted down to −12 eV. A shell may have gaps between its marks, so its centre is a mean and needn't be a level. Weight in a distant band can pull a mark far out, and the centre too.", "The shares of the highest filled and the lowest empty state are means over any states that are degenerate with them. Those within 0.3 eV can differ, since a flatter band nearby can outweigh that state.", "The rest of the states lies in shells that aren't named, such as most elements' outer s, or in no orbital, as between the atoms.", "The remaining notes are on the crystal's structure and ground state.", "In a crystal of molecules, the gap in r²SCAN+rVV10 was typically 35 to 45% narrower than by G₀W₀ in our tests."], "values": {"filled_shells": {"C 2p": {"electrons_per_atom": 2.4, "centre_eV": -5.61, "lower_mark_eV": -10.0, "upper_mark_eV": -1.2}, "H 1s": {"electrons_per_atom": 0.6, "centre_eV": -5.8, "lower_mark_eV": -9.5, "upper_mark_eV": -2.8}, "O 2p": {"electrons_per_atom": 4.3, "centre_eV": -4.87, "lower_mark_eV": -8.9, "upper_mark_eV": -1.5}, "F 2p": {"electrons_per_atom": 5.2, "centre_eV": -6.35, "lower_mark_eV": -10.0, "upper_mark_eV": -4.6}}, "shares_within_0.3_eV_of_the_valence_band_top_percent": {"C 2p": 68, "O 2p": 28, "H 1s": 3, "the rest": 1}, "shares_within_0.3_eV_of_the_conduction_band_bottom_percent": {"C 2p": 86, "O 2p": 6, "F 2p": 3, "H 1s": 1, "the rest": 5}, "shares_of_the_highest_filled_state_percent": {"C 2p": 69, "O 2p": 28, "H 1s": 2, "the rest": 1}, "shares_of_the_lowest_empty_state_percent": {"C 2p": 87, "O 2p": 4, "F 2p": 3, "H 1s": 1, "the rest": 5}}, "structure": {"cell": {"a": 4.736, "b": 9.384, "c": 13.342, "alpha": 75.05, "beta": 83.05, "gamma": 77.61}, "sites": [["C", "2i", 0.0115, 0.4985, 0.3283], ["C", "2i", 0.0199, 0.4454, 0.2387], ["C", "2i", 0.0566, 0.918, 0.7808], ["C", "2i", 0.1506, 0.6107, 0.3343], ["C", "2i", 0.1579, 0.6681, 0.7334], ["C", "2i", 0.1808, 0.5078, 0.1494], ["C", "2i", 0.2266, 0.7559, 0.8035], ["C", "2i", 0.2534, 0.6735, 0.6323], ["C", "2i", 0.3094, 0.6721, 0.2453], ["C", "2i", 0.324, 0.6203, 0.1546], ["C", "2i", 0.3906, 0.1978, 0.9349], ["C", "2i", 0.4286, 0.7704, 0.5546], ["H", "2i", 0.1375, 0.6482, 0.405], ["H", "2i", 0.1922, 0.4727, 0.0776], ["H", "2i", 0.2311, 0.2313, 0.8766], ["H", "2i", 0.2902, 0.695, 0.9532], ["H", "2i", 0.2812, 0.169, 1.0117], ["H", "2i", 0.422, 0.76, 0.2474], ["H", "2i", 0.4551, 0.765, 0.7903], ["H", "2i", 0.4457, 0.8971, 0.08], ["O", "2i", 0.1542, 0.5753, 0.5926], ["O", "2i", 0.1541, 0.6859, 0.9068], ["O", "2i", 0.4772, 0.679, 0.0649], ["F", "2i", 0.1201, 0.9967, 0.685], ["F", "2i", 0.117, 0.9899, 0.8489], ["F", "2i", 0.2331, 0.0754, 0.2084], ["F", "2i", 0.2601, 0.8873, 0.4943], ["F", "2i", 0.4038, 0.3067, 0.5101], ["F", "2i", 0.3984, 0.1743, 0.3988]], "relaxed_in": "r²SCAN+rVV10", "starting_structure": "a measured one from the Crystallography Open Database"}, "ground_state": {"method": "r²SCAN+rVV10", "program": "our DFT code", "energy_above_hull_meV_per_atom": 282, "magnetic_order": "none"}, "notes_on_the_results": {"notes": ["The remaining notes are on the crystal's structure and ground state.", "Its volume ends 6% smaller than in the measured structure from which it began. The calculation leaves out thermal and zero-point expansion."]}, "run_times": {"this_property": ["Our DFT code, r²SCAN+rVV10 single point with density of states (58 atoms, 54 k-points, 420-point k-mesh for the density of states): 98 s on 16 vCPUs (AMD EPYC)."]}}